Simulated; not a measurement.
{"formula": "SrHfO3", "space_group": "Pnma", "property": "point defect", "of": {"defect": "Hf vacancy"}, "method": {"name": "HSE06 supercell at one k-point, with the atoms relaxed from where r²SCAN left them after a search in PBEsol, and corrected for its size, with r²SCAN's changes of energy in a larger supercell of 200 atoms", "program": "VASP 6.6.1, with our DFT code for the band gap and the permittivities, and pydefect 0.10.1 for the correction", "known_error": "This sort of defect wasn't checked systematically, but donors' levels deeper than 0.1 eV were 0.3 eV from measured ones on average, and anion vacancies' 0.5 eV; it binds localised holes less deeply than our study in r²SCAN, by up to 2 eV in the widest gaps; those tests had no larger supercell and no relaxation in the hybrid."}, "notes": ["Charges from +4 to −4 were calculated, in a supercell of 80 atoms whose images lie 11.5 Å apart. There, at one mean-value k-point, away from Γ, VASP relaxed 78 defect structures with PBEsol, and then, with r²SCAN, the best at each charge that the defect held. A relaxation stops, often at its first step in the second functional, once it is predicted to gain under 4 meV more in the first or 8 meV in the second, and that gain is counted. One that runs out of steps may have up to 50 meV left. The size correction (after Kumagai and Oba) uses a static permittivity of 27 to 31 by axis.", "The remaining notes are on the crystal's structure and ground state.", "The gap in r²SCAN is typically 20 to 30% too narrow, by our tests.", "With spin–orbit coupling a gap in r²SCAN is usually too narrow, so it needn't be nearer the real one than the gap without."], "caution": "Some of these results are doubtful; see the notes after them.", "structure": {"cell": {"a": 5.798, "b": 8.164, "c": 5.768}, "sites": [["Sr", "4c", 0.0264, 0.25, 0.4943], ["Hf", "4a", 0, 0, 0], ["O", "4c", 0.4849, 0.25, 0.5694], ["O", "8d", 0.2176, 0.5365, 0.7175]], "relaxed_in": "r²SCAN", "starting_structure": "a calculated one from the Materials Project"}, "values": {"stable_charges": null, "transition_levels": null}, "ground_state": {"method": "r²SCAN", "program": "our DFT code", "energy_above_hull_meV_per_atom": 0, "magnetic_order": "none"}, "notes_on_the_results": {"notes": ["VASP then relaxed the perfect cell and ten of the defect's structures in HSE06, on the same lattice. The perfect cell's atoms hardly moved. The valence-band top is the perfect cell's highest level, moved by r²SCAN's step from its k-point to the true top, and the gap of 5.9 eV is HSE06's by our DFT code. These values leave out spin–orbit coupling, which narrows the ground state's gap by 0.11 eV.", "With r²SCAN, VASP also relaxed the states that are stable or nearly so in a larger supercell, of 200 atoms whose images lie 15.3 Å apart, and corrected them likewise. That changed their energies by +0.16 eV at +4, +0.14 eV at +3, +0.14 eV at +2, +0.08 eV at +1, 0.00 eV at 0, 0.00 eV at −1, −0.05 eV at −2, +0.01 eV at −3 and −0.09 eV at −4. HSE06 wasn't run in that cell, and its energies at those charges are given the same changes. A still larger cell might move a level by up to as much again, either way.", "Its levels in HSE06 aren't settled, since not every run finished soundly.", "Counting from the valence-band top, the study from r²SCAN's energies, in the same gap, has (+4/+3) at 0.70 eV; (+3/0) at 1.23 eV; (0/−3) at 1.66 eV; (−3/−4) at 1.66 eV. That study's energy at a charge of −3 isn't plain r²SCAN's, whose self-interaction tends to spread a carrier. The trapped hole's energy is taken from its orbital, as calculated in the same structure without that carrier.", "These further numbers aren't settled. By HSE06's own states, at +4, +3, +2, +1, 0, −1, −2, −3 and −4, (+4/+3) lies 0.19 eV above the valence-band top, the metastable (−3/−4) lies 1.25 eV above the valence-band top, (+3/0) lies 1.36 eV above the valence-band top and (0/−4) lies 1.74 eV above the valence-band top."]}, "run_times": {"this_property": ["Our DFT code, r²SCAN single point (20 atoms, 36 k-points): 7 s on 4 vCPUs (AMD EPYC 9R45).", "Our DFT code, HSE06 single point with band energies (20 atoms, 24 k-points, bands at 5 k-points): 2.0 min on 16 vCPUs (AMD EPYC).", "Our DFT code, r²SCAN single point with band energies (20 atoms, 64 k-points, bands at 4 k-points): 17 s on 4 vCPUs (AMD EPYC).", "Our DFT code, r²SCAN DFPT Γ-point phonons, permittivity and Born charges with their ground state (20 atoms, 36 k-points, further k-points of its own for the field's response): 66 s on 16 vCPUs (AMD EPYC).", "pydefect, finite-size charge corrections, 97 runs: 2 to 4 s each on 4 vCPUs, summing to 3.9 min.", "Its runs, timed or not, include those on the perfect crystal, and the semilocal search for the defect's structures."]}}